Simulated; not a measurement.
{"formula": "Mg3MnS4", "space_group": "P-43m", "property": "magnetic ground state among collinear orders", "method": {"name": "r²SCAN", "program": "dft", "known_error": "On insulators without a U in our tests, it told rightly whether a magnet has a net moment or is an antiferromagnet in 124 of 135, missed measured ordered moments by 0.4 μB on average, and gave an order to 9 of 22 that really have none. Its competing phases and elements may have used any of our builds. Put on one zero, their energies agreed within 0.13 meV per atom in nine of ten, but about one magnetic run in fifty ended in another state."}, "notes": ["The moments are spins alone, and a site's is that within a sphere whose radius is about 0.4 of its atom's shortest bond."], "caution": "Some of these results are doubtful; see the notes after them.", "values": {"magnetic_order": "antiferromagnetic", "kind_of_order_is_decided_in_this_method": true, "net_moment_μB_per_formula_unit": 0.0, "site_moments_μB": {"Mn": [4.24, -4.24]}, "list_of_orders": [{"order": "the ground state's order (spins opposed in 2/3 of the Mn–Mn pairs at 5.64 Å)", "energy_meV_per_magnetic_atom": -4.8}, {"order": "spins opposed in 1/3 of the Mn–Mn pairs at 5.64 Å", "energy_meV_per_magnetic_atom": -4.1}, {"order": "spins opposed in all of the Mn–Mn pairs at 5.64 Å", "energy_meV_per_magnetic_atom": -2.2}, {"order": "parallel spins", "energy_meV_per_magnetic_atom": 0}]}, "structure": {"cell": {"a": 5.645}, "sites": [["Mg", "3c", 0, 0.5, 0.5], ["Mn", "1a", 0, 0, 0], ["S", "4e", 0.2484, 0.2484, 0.2484]], "relaxed_in": "r²SCAN", "starting_structure": "a calculated one, made by putting other elements into a structure from the Materials Project or the Crystallography Open Database and relaxing it with the learned potential PET-OMat"}, "ground_state": {"method": "r²SCAN", "program": "dft", "energy_above_hull_meV_per_atom": 34}, "notes_on_the_results": {"notes": ["By their coarse meshes of k-points, the list's energies can be several meV off.", "Another structure of this formula, one from Alexandria in space group P2/c, lies 15 meV per atom below the crystal.", "Spins are opposed in 2/3 of the Mn–Mn pairs at 5.64 Å and in 2/3 at 7.98 Å. The spins form alternating (110) layers, 4.0 Å apart.", "This is the lowest state found from four collinear starts. The list's distances and energies, per Mn, are from rougher runs with fewer k-points, on the structure relaxed from parallel spins. With the full k-points, and relaxed only where that promised a gain, this state lies 4.8 meV per Mn below parallel spins. Relaxing this order promised next to no gain, so its structure is the one to which the parallel start relaxed.", "Without a U, the gap in r²SCAN of a compound with moments on an open d shell can be several times too narrow."]}}